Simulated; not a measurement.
{"formula": "BaFe2S3", "space_group": "Pm", "property": "magnetic ground state among collinear orders", "method": {"name": "r²SCAN", "program": "dft", "known_error": "On insulators without a U in our tests, it told rightly whether a magnet has a net moment or is an antiferromagnet in 124 of 135, missed measured ordered moments by 0.4 μB on average, and gave an order to 9 of 22 that really have none."}, "notes": ["The moments are spins alone, and a site's is that within a sphere whose radius is about 0.4 of its atom's shortest bond.", "A label such as Fe1 counts that element's sites, in the structure's order.", "The crystal's structure is within 0.1 Å of space group Amm2."], "caution": "Some of these results are doubtful; see the notes after them.", "values": {"magnetic_order": "antiferromagnetic", "kind_of_order_is_decided_in_this_method": true, "net_moment_μB_per_formula_unit": 0.0, "site_moments_μB": {"Fe1": [3.1, -3.1], "Fe2": [3.1, -3.1], "S3": [0.19, -0.19], "S2": [0.16, -0.16], "S1": [0.16, -0.16]}, "list_of_orders": [{"order": "the ground state's order (spins opposed in none of the Fe–Fe pairs at 2.52 Å, half at 2.67 Å and half at 6.06 Å)", "energy_meV_per_magnetic_atom": -162}, {"order": "spins opposed in none of the Fe–Fe pairs at 2.52 Å, half at 2.67 Å and all at 6.06 Å", "energy_meV_per_magnetic_atom": -159}, {"order": "spins opposed in none of the Fe–Fe pairs at 2.52 Å, half at 2.67 Å and none at 6.06 Å", "energy_meV_per_magnetic_atom": -156}, {"order": "spins opposed in all of the Fe–Fe pairs at 2.52 Å, none at 2.67 Å and all at 6.06 Å", "energy_meV_per_magnetic_atom": -64}, {"order": "parallel spins", "energy_meV_per_magnetic_atom": 0}]}, "structure": {"cell": {"a": 7.309, "b": 5.24, "c": 7.313, "beta": 105.92}, "sites": [["Ba", "1a", 0, 0, 0], ["Ba", "1b", 0.3865, 0.5, 0.6122], ["Fe", "2c", 0.5439, 0.2397, 0.1594], ["Fe", "2c", 0.8381, 0.2395, 0.4553], ["S", "1a", 0.1015, 0, 0.4759], ["S", "1a", 0.5257, 0, 0.8967], ["S", "1a", 0.5584, 0, 0.4381], ["S", "1b", 0.2881, 0.5, 0.1327], ["S", "1b", 0.8056, 0.5, 0.1939], ["S", "1b", 0.8637, 0.5, 0.7105]], "relaxed_in": "r²SCAN", "starting_structure": "a measured one from the Crystallography Open Database"}, "measured": ["The measured magnetic order is antiferromagnetic, in stripes, with ferromagnetic rungs that alternate along the ladders, at 4 K, by neutron diffraction, on a powder (Takahashi et al., arXiv:1507.05864, 2015).", "The measured ordered moment of its Fe atoms is 1.2 μB, at 4 K, by neutron diffraction, on a powder (Takahashi et al., arXiv:1507.05864, 2015).", "A real order can be non-collinear, or repeat over a longer distance than any of the few arrangements that are calculated.", "An ordered moment that is measured by neutrons includes the orbital part, and in an antiferromagnet is lowered by zero-point fluctuations of the spins, while a calculated one is the spin within a sphere."], "ground_state": {"method": "r²SCAN", "program": "dft", "energy_above_hull_meV_per_atom": 0}, "notes_on_the_results": {"notes": ["By their coarse meshes of k-points, the list's energies can be several meV off.", "The crystal's relaxation began in space group Cmcm with 12 atoms in the primitive cell, and didn't keep that symmetry.", "Spins are parallel out to 2.60 Å, and opposed in all of the Fe1–Fe1 pairs at 2.73 Å and in all of the Fe2–Fe2 pairs at 2.73 Å.", "This is the lowest state found from 20 collinear starts. The list's distances and energies, per Fe, are from rougher runs with fewer k-points, on the structure to which parallel spins first relaxed. With the two compared states relaxed and with the full k-points, this state lies 196 meV per Fe below parallel spins. The list leaves out further states, from −61 up. In the list, the state at 0 is a metal.", "Parallel spins gain 14.5 meV per Fe by a distortion that changes the crystal's symmetry, to which an opposed order led, and the comparison allows for that.", "Without a U, the gap in r²SCAN of a compound with moments on an open d shell can be several times too narrow."]}}